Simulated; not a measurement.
{"formula": "In3Sn2Bi", "space_group": "P2_1/m", "property": "Mössbauer parameters", "of": {"nucleus": "119Sn"}, "method": {"name": "r²SCAN", "program": "dft", "known_error": "In our tests its isomer shifts missed 27 measured ones by 0.12 mm/s on average, and its splittings were typically a quarter off, and too large for tin(II)."}, "notes": ["The parameters are for atoms at rest. Velocities are for the γ ray of 23.87 keV. The splitting has the sign of eQVzz, for the excited level's tabulated quadrupole moment Q of −132 mb (Stone, IAEA, INDC(NDS)-0833, 2021). A site's number counts its element's sites in the structure's order.", "The isomer shift is against CaSnO₃ or SnO₂, from the density at the nucleus by a straight line that is fitted to the measured shifts of 27 sites. How well it ranks similar crystals hasn't been tested.", "Spin–orbit coupling is left out, which can move the gradients at and beside In, Sn and Bi. In our tests it moved some heavy elements' by next to nothing, and Bi's in Bi₂Se₃ by over half.", "The remaining notes are on the crystal's structure and ground state.", "r²SCAN puts grey tin, the reference for Sn, about 0.1 eV per atom too far below white tin, the metal (against the real difference in Mehl et al., arXiv:2010.07168). So a metal's formation energy can be about 0.1 eV too high for each Sn atom, as our fit to measured intermetallics also finds, with a wide scatter. That changes its energy above the hull only where elemental Sn is a competing phase."], "caution": "The crystal's structure or ground state is in some doubt; see the notes after the results.", "structure": {"cell": {"a": 7.127, "b": 5.728, "c": 8.86, "beta": 110.91}, "sites": [["In", "2e", 0.0861, 0.25, 0.459], ["In", "2e", 0.7482, 0.25, 0.135], ["In", "2e", 0.7559, 0.25, 0.6215], ["Sn", "2e", 0.0724, 0.25, -0.0314], ["Sn", "2e", 0.4025, 0.25, 0.2913], ["Bi", "2e", 0.4166, 0.25, 0.7915]], "relaxed_in": "r²SCAN", "starting_structure": "a calculated one from the Alexandria database"}, "values": {"sites": {"Sn1": {"isomer_shift_mm_per_s": 2.56, "quadrupole_splitting_mm_per_s": 0.92, "Vzz_1e21_V_per_m2": -10.9, "asymmetry": 0.27, "Vzz_axis": "along its bonds to In and Sn"}, "Sn2": {"isomer_shift_mm_per_s": 2.56, "quadrupole_splitting_mm_per_s": 0.95, "Vzz_1e21_V_per_m2": -10.8, "asymmetry": 0.61, "Vzz_axis": "along its bonds to In and Sn"}}, "mean_isomer_shift_mm_per_s": 2.56}, "ground_state": {"method": "r²SCAN", "program": "dft", "energy_above_hull_meV_per_atom": 71, "magnetic_order": "none"}, "notes_on_the_results": {"notes": ["At Sn1, a coarser mesh of k-points changes the quadrupole splitting by 0.06 mm/s.", "By Löwdin's projections, Sn1's valence shell holds 1.53 s and 2.40 p electrons, of which the p orbital along the axis of Vzz holds 0.87 electrons, and the two across it 0.77 each on average; Sn2's valence shell holds 1.52 s and 2.41 p electrons, of which the p orbital along the axis of Vzz holds 0.87 electrons, and the two across it 0.77 each on average. These counts move charge from anions to cations, so they compare only between sites with like neighbours, and to about 0.03 electron. In our tests an imbalance of under 0.2 electron followed the gradient poorly. In a few test crystals an s electron was worth about +3.6 mm/s of shift, and a p electron −0.4.", "The remaining notes are on the crystal's structure and ground state.", "The crystal's relaxation moved far from the starting structure."]}, "run_times": {"this_property": ["r²SCAN single point with electric field gradients, 2 runs (12 atoms): 25 s (270 k-points) and 44 s (560 k-points) on 16 vCPUs (Intel Xeon).", "r²SCAN single point (12 atoms, 270 k-points): 43 s on 16 vCPUs (Intel Xeon).", "Together these used 30 vCPU-minutes."]}}